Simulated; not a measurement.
{"formula": "ZnCoON", "space_group": "P4/nmm", "property": "refractive index and optical absorption", "method": {"name": "r²SCAN by independent particles, moved to HSE06's gap, without excitons, local fields, phonons or spin–orbit coupling", "program": "dft", "known_error": "We have no test on magnets, and in our tests on 54 other crystals with direct gaps over 1.2 eV, it missed the refractive index measured below the gap by 3% on average."}, "notes": ["The onsets share the error of HSE06's gap. In our tests on 44 magnetic insulators of 3d metals, HSE06 missed the measured gap, mostly an edge of absorption, by 0.7 eV on average, and was usually too wide.", "The remaining notes are on the crystal's structure and ground state.", "r²SCAN can choose the wrong magnetic order, or give one to a crystal that really has none."], "caution": "Some of these results are doubtful; see the notes after them.", "values": {"refractive_index_at_long_wavelengths": 2.69, "electronic_permittivity": 7.21, "refractive_index_at_589_nm": 3.08, "refractive_index_at_589_nm_by_polarisation": {"across c": 3.0, "along c": 3.25}, "birefringence_at_long_wavelengths": 0.207, "birefringence_at_589_nm": 0.257, "abbe_number": null, "onset_of_direct_absorption_at_1_per_μm_eV": 2.47, "onset_above_band_gap_eV": 0.15, "onset_of_direct_absorption_at_10_per_μm_eV": 2.71, "direct_absorption_at_589_nm_per_μm": 0, "efficiency_of_an_ideal_solar_cell_0.5_μm_thick_by_direct_absorption_percent": 12.5}, "structure": {"origin_choice": 2, "cell": {"a": 3.719, "c": 6.844}, "sites": [["Zn", "2a", 0.75, 0.25, 0], ["Co", "2c", 0.25, 0.25, 0.3964], ["O", "2b", 0.75, 0.25, 0.5], ["N", "2c", 0.25, 0.25, 0.1281]], "relaxed_in": "r²SCAN", "starting_structure": "a calculated one from the Open Quantum Materials Database"}, "ground_state": {"method": "r²SCAN", "program": "dft", "energy_above_hull_meV_per_atom": 366, "magnetic_order": "antiferromagnetic", "kind_of_order_is_decided_in_this_method": false}, "notes_on_the_results": {"notes": ["Every transition is moved up by 1.56 eV, which makes the least direct gap 2.41 eV, as in HSE06. The band gap in HSE06 is 2.31 eV, and without phonons nothing is absorbed between the two.", "The transition across r²SCAN's least direct gap is forbidden or nearly so: its Kane energy 2|p|²/m is under 0.01 eV. No transition at that point up to 3.0 eV higher has a mean Kane energy of 1 eV.", "Some polarisation reaches 1 per μm at 2.45 eV, and at 2.56 eV all of them do, a spread of 0.12 eV. By axis, it is first reached at 2.46 eV across c and 2.52 eV along c.", "Up to 9 eV, the mean ε₂, smoothed, has peaks of 11 at 3.2 eV and 11 at 3.9 eV.", "The mean index rises by 0.6194 from 656 to 486 nm, for an Abbe number of 3.4, which doesn't count, since the crystal absorbs at or near those wavelengths.", "Sunlight (AM1.5G) offers 8.8 mA/cm² above the band gap of 2.31 eV, of which a film 500 nm thick on a mirror, with no reflection at its front, absorbs 6.7 by direct transitions. With only the radiative loss of a perfect absorber with that gap, a film's efficiency would be 12.5%. That is as uncertain as the absorption near the edge.", "The shift exceeds the gap that it corrects, so the strength of the absorption near the edge is uncertain. Where that absorption is strong, the index is uncertain too, even at long wavelengths. In a magnet one shift for all transitions is crude, and those within an ion's own shell, which colour many such crystals, are missing.", "The order of its spins splits polarisations that the given structure makes alike, so the spread of the onsets is unsure, and the birefringence may owe something to that order.", "The remaining notes are on the crystal's structure and ground state.", "The magnetic order is undecided, since the states that were compared may fill their orbitals differently.", "Without a U, the gap in r²SCAN of a compound with moments on an open d shell can be several times too narrow."]}, "run_times": {"this_property": ["HSE06 single point with band energies (16 atoms, 32 k-points, bands at 2 k-points, spin-polarised): 34 s on 16 vCPUs (AMD EPYC).", "r²SCAN single point with independent-particle optics, 2 runs (16 atoms, 200 k-points, spin-polarised): 23 s (1 k-point for the optics, 41 empty bands) and 5.0 min (64 empty bands) on 16 vCPUs (AMD EPYC).", "Together these used 95 vCPU-minutes."]}}